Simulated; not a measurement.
{"formula": "MgMn2SnO6", "space_group": "R3", "property": "lattice thermal conductivity", "of": {"temperature_K": 600}, "method": {"name": "the phonons' Boltzmann equation with three-phonon, four-phonon and isotope scattering but none by spins, and wave-like tunnelling between branches, on forces from r²SCAN+U", "program": "The DFT code, phono3py 4.13 and FourPhonon 1.3, with our own scripts for the force constants", "known_error": "In our test of r²SCAN near 300 K on 44 crystals that are bonded in three dimensions, it lay typically 13% above single crystals' measured values and 50% above polycrystals', and one in ten was off by a factor of 2. None of those was a metal or a magnet, or held hydrogen."}, "notes": ["The crystal is taken as perfectly ordered, and any mixing of its elements on one kind of site, as in a solid solution, would usually lower the conductivity, and greatly if their masses differ widely.", "The conductivity is a mean over directions, for the perfect lattice as it is at 0 K, whether or not that survives to this temperature.", "The force constants were fitted to the forces in 142 randomly displaced supercells, with Born charges found by perturbation theory with PBEsol+U, on the crystal as relaxed in that, with a U of 3.9 eV on Mn.", "The forces are those of the ferromagnetic state that was calculated, at 0 K. Heat that the spins carry is left out, and so is their scattering of phonons. That scattering would lower the lattice's part, above all where the spins are disordered. In our test at 300 K, MnF₂, MnO and MnTe, and NiO and Fe₂O₃ with a U, came out at 0.7 to 1.4 times their measured conductivities, but Cr₂O₃ at 3.4 times.", "The strongest bonds set the cubic forces' share, which says little of a loosely held atom.", "The carriers' medians are weighted by the heat that each mode carries, and that of the free path needn't be the product of the other two. These medians follow whichever modes still carry the heat, so more scattering can raise them.", "Branches are counted from the lowest at each wavevector.", "The phonons' mesh has 1,089 wavevectors, and a listed mode's share of the heat is that of all its equivalent wavevectors together. The modes nearest Γ also stand for the longer waves that the mesh misses, so their shares, and those of the lowest frequencies, depend on the mesh.", "Tunnelling between branches is in the conductivity, and is left out of the shares of the heat and of the medians.", "An element's sites are numbered in the order in which the structure lists them.", "The heat capacity and the diffusivity too are the vibrations' alone.", "Wavevectors q are in the reciprocal axes of the conventional cell.", "The values leave out spin–orbit coupling.", "The remaining notes are on the crystal's structure and ground state.", "In our tests on oxides, the gap in r²SCAN with a U missed measured ones by 0.5 eV on average, and was about as often too wide as too narrow.", "r²SCAN+U can choose the wrong magnetic order, or give one to a crystal that really has none."], "values": {"conductivity_W_per_m_K": 3.8, "conductivity_by_axis_W_per_m_K": {"a": 4.1, "b": 4.1, "c": 3.1}, "isotopically_pure_conductivity_W_per_m_K": 3.8, "conductivity_in_100_nm_grains_W_per_m_K": 2.8, "conductivity_by_axis_within_one_100_nm_grain_W_per_m_K": {"a": 3.1, "b": 3.1, "c": 2.3}, "frequency_below_which_heat_is_carried_in_100_nm_grains_cm-1": {"50%": 87, "90%": 231}, "percent_of_heat_by_the_lowest_three_branches_in_100_nm_grains": 83, "lattice_thermal_diffusivity_mm2_per_s": 1.1, "isochoric_heat_capacity_MJ_per_m3_K": 3.55, "heat_carriers": {"median_free_path_nm": 23, "median_speed_km_per_s": 3.7, "median_lifetime_ps": 5.2, "percent_of_heat_capacity_that_carries_half_the_heat": 0.4}, "frequency_below_which_heat_is_carried_cm-1": {"50%": 71, "90%": 181}, "percent_of_heat_by_frequency_cm-1": {"0 to 50": 22, "50 to 100": 51, "100 to 150": 14, "150 to 200": 4, "200 to 250": 3, "250 to 300": 1, "over 300": 5}, "percent_of_heat_by_branch": {"1": 18, "2": 37, "3": 33, "4": 1, "5": 1, "6": 2, "7 to 30": 8}, "modes_that_carry_the_most_heat": [{"branch": 3, "at": "q = (1/11, 0, 0)", "equivalent_wavevectors": 6, "frequency_cm-1": 51, "speed_km_per_s": 7.4, "lifetime_ps": 18, "percent_of_heat": 10.3}, {"branch": 2, "at": "q = (1/11, 0, 0)", "equivalent_wavevectors": 6, "frequency_cm-1": 27, "speed_km_per_s": 4.0, "lifetime_ps": 33, "percent_of_heat": 5.5}, {"branch": 2, "at": "q = (1/11, 0, 1/3)", "equivalent_wavevectors": 6, "frequency_cm-1": 42, "speed_km_per_s": 3.9, "lifetime_ps": 28, "percent_of_heat": 4.4}, {"branch": 3, "at": "q = (0, 0, 1/3)", "equivalent_wavevectors": 2, "frequency_cm-1": 52, "speed_km_per_s": 6.4, "lifetime_ps": 21, "percent_of_heat": 4.0}, {"branch": 1, "at": "q = (0, 1/11, 1/3)", "equivalent_wavevectors": 6, "frequency_cm-1": 40, "speed_km_per_s": 3.9, "lifetime_ps": 17, "percent_of_heat": 2.7}, {"branch": 2, "at": "q = (0, 1/11, 1/3)", "equivalent_wavevectors": 6, "frequency_cm-1": 42, "speed_km_per_s": 3.9, "lifetime_ps": 16, "percent_of_heat": 2.5}, {"branch": 3, "at": "q = (1/11, 1/11, 0)", "equivalent_wavevectors": 6, "frequency_cm-1": 87, "speed_km_per_s": 7.0, "lifetime_ps": 5.9, "percent_of_heat": 2.4}, {"branch": 3, "at": "q = (1/11, 0, 1/3)", "equivalent_wavevectors": 6, "frequency_cm-1": 71, "speed_km_per_s": 6.5, "lifetime_ps": 5.3, "percent_of_heat": 2.4}], "heat_capacity_weighted_anharmonic_linewidth_percent_of_frequency": 3.4, "cubic_forces_at_classical_thermal_displacements_percent_of_harmonic": 21, "four_phonon_percent_of_heat_carrying_phonons_scattering": 8, "tunnelling_percent_of_conductivity": 12}, "structure": {"cell": {"a": 5.167, "c": 14.057}, "sites": [["Mg", "3a", 0, 0, 0], ["Mn", "3a", 0, 0, 0.2036], ["Mn", "3a", 0, 0, 0.7166], ["Sn", "3a", 0, 0, 0.5102], ["O", "9b", 0.0053, 0.2922, 0.1134], ["O", "9b", 0.0338, 0.6954, 0.2724]], "relaxed_in": "r²SCAN+U (U = 1.7 eV on Mn)", "starting_structure": "a calculated one from the Alexandria database"}, "ground_state": {"method": "r²SCAN+U", "program": "dft", "energy_above_hull_meV_per_atom": 53, "magnetic_order": "ferromagnetic"}, "notes_on_the_results": {"notes": ["The conductivity would be 8% higher without four-phonon scattering, and unchanged in the relaxation-time approximation.", "Our own correction for the longest sound waves, which phono3py's mesh samples poorly, gives 14% of the conductivity.", "The grains' walls are taken to scatter every phonon. The conductivity in grains includes 0.47 W/(m K) of tunnelling, which was calculated again with the walls' scattering added to the modes' widths. The values by axis within one grain include tunnelling.", "Tunnelling isn't calculated again for the mean values without four-phonon scattering and with one isotope of each element, but is held at 0.47 W/(m K).", "By the fitted force constants, the lowest optical mode at Γ is 157 cm⁻¹, moving the atoms mostly along c, with 50% of its kinetic energy on Mn (29% on Mn2 and 21% on Mn1), 26% on O (14% on O1 and 12% on O2) and 17% on Sn; and the lowest mode of the waves that double the cell, at q = (0, 0, 3/2), is 97 cm⁻¹, moving the atoms mostly perpendicular to c, with 51% of its kinetic energy on Sn, 27% on Mn (16% on Mn1 and 10% on Mn2) and 23% on O (13% on O1). A mode can be low because its atoms are heavy, so these shares needn't show which atom is held most loosely.", "A separate calculation of its harmonic spectrum, by frozen waves, found no imaginary mode at its own wavevectors."]}, "run_times": {"this_property": ["Drawing of randomly displaced supercells: 2 s on 4 vCPUs (AMD EPYC).", "r²SCAN+U single point, 146 runs (spin-polarised): from 10 s (30 atoms, 18 k-points) to 59 s (50 atoms, 50 k-points) on 16 vCPUs (AMD EPYC), summing to 41 min.", "PBEsol+U single point, 3 runs (10 atoms, spin-polarised): from 8 s (98 k-points) to 28 s (8×8×8 k-mesh) on 4 vCPUs (AMD EPYC), summing to 58 s.", "PBEsol+U relaxation (10 atoms, 196 k-points, spin-polarised, 6 steps): 14 s on 16 vCPUs (AMD EPYC).", "PBEsol+U single point with band energies (10 atoms, 7×7×7 k-mesh, bands at 249 k-points, spin-polarised): 18 s on 16 vCPUs (AMD EPYC).", "PBEsol+U single point with band energies, 2 runs (10 atoms, 7×7×7 k-mesh, spin-polarised): 19 s (bands at 15 k-points) and 24 s (bands at 38 k-points) on 4 vCPUs (AMD EPYC).", "PBEsol+U DFPT permittivity and Born charges with their ground state (10 atoms, 7×7×7 k-mesh, further k-points of its own for the field's response, spin-polarised): 60 s on 16 vCPUs (AMD EPYC).", "phono3py and FourPhonon, phonon Boltzmann transport with three-phonon scattering and randomly sampled four-phonon processes, after a fit of force constants to given forces (10 atoms, 1,089 three-phonon q-points): 4.1 min on 16 vCPUs (AMD EPYC).", "Together these used 12 vCPU-hours."]}}